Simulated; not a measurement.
{"formula": "C32H16Cl2N8Sn", "space_group": "P-1", "property": "Bader charges", "method": {"name": "r²SCAN+rVV10, with Bader's analysis of the density", "program": "our DFT code", "known_error": "In our tests on over 100 crystals, our DFT code's and VASP's mean charges of an element differed by 0.01 e in the median, and by about 0.3 e at most, in perchlorates, where our DFT code's match a calculation with all the electrons."}, "notes": ["Sites are numbered by element in the order of the structure's list, and are given only where an element's atoms differ by 0.05 e or more.", "A Bader charge is not an oxidation state: in a salt it's usually smaller, and in an alloy it also counts how the atoms share the space.", "Our own script averages the atoms' charges, and gives any maximum of the density on a bond between two like atoms of a non-metal or metalloid to those atoms.", "The values leave out spin–orbit coupling."], "caution": "The crystal's structure or ground state is in some doubt; see the notes after the results.", "structure": {"cell": {"a": 7.098, "b": 8.571, "c": 11.047, "alpha": 74.28, "beta": 79.37, "gamma": 84.19}, "sites": [["Sn", "1a", 0, 0, 0], ["C", "2i", 0.0001, 0.2161, 0.1772], ["C", "2i", 0.0312, 0.6739, 0.6232], ["C", "2i", 0.064, 0.7806, 0.6909], ["C", "2i", 0.1082, 0.7078, 0.4943], ["C", "2i", 0.1751, 0.9168, 0.6313], ["C", "2i", 0.1792, 0.003, 0.7273], ["C", "2i", 0.1844, 0.3156, 0.9726], ["C", "2i", 0.2183, 0.8428, 0.435], ["C", "2i", 0.2539, 0.9484, 0.5029], ["C", "2i", 0.2597, 0.2269, 0.7923], ["C", "2i", 0.3085, 0.4321, 0.8802], ["C", "2i", 0.3558, 0.376, 0.769], ["C", "2i", 0.3799, 0.5744, 0.886], ["C", "2i", 0.4535, 0.3976, 0.3316], ["C", "2i", 0.4763, 0.4594, 0.6631], ["C", "2i", 0.4992, 0.6589, 0.7786], ["N", "2i", 0.0752, 0.917, 0.8383], ["N", "2i", 0.1123, 0.3219, 0.091], ["N", "2i", 0.161, 0.198, 0.9143], ["N", "2i", 0.2653, 0.1402, 0.7083], ["H", "2i", 0.0527, 0.4309, 0.3291], ["H", "2i", 0.0838, 0.6287, 0.4375], ["H", "2i", 0.276, 0.8644, 0.3342], ["H", "2i", 0.3398, 0.0524, 0.4574], ["H", "2i", 0.3433, 0.6189, 0.9708], ["H", "2i", 0.3611, 0.3287, 0.4143], ["H", "2i", 0.4434, 0.2295, 0.2191], ["H", "2i", 0.4855, 0.5881, 0.4199], ["Cl", "2i", 0.2799, 0.8515, 0.0897]], "relaxed_in": "r²SCAN+rVV10", "starting_structure": "a measured one from the Crystallography Open Database"}, "values": {"mean_charges_e": {"Sn": 2.39, "C": 0.27, "N": -1.35, "H": 0.07, "Cl": -0.68}, "charges_of_unlike_sites_e": {"C1": 1.12, "C2": -0.01, "C3": -0.01, "C4": -0.03, "C5": -0.02, "C6": 1.11, "C7": 1.12, "C8": -0.03, "C9": 0.0, "C10": 1.12, "C11": -0.01, "C12": -0.01, "C13": 0.0, "C14": -0.03, "C15": -0.01, "C16": -0.02, "H1": 0.08, "H2": 0.05, "H3": 0.09, "H4": 0.07, "H5": 0.11, "H6": 0.06, "H7": 0.06, "H8": 0.08}, "mean_basin_volumes_Å3": {"Sn": 10.5, "C": 9.7, "N": 15.0, "H": 6.7, "Cl": 35.3}}, "ground_state": {"method": "r²SCAN+rVV10", "program": "our DFT code", "energy_above_hull_meV_per_atom": 215, "magnetic_order": "none"}, "notes_on_the_results": {"notes": ["The basins leave out 2% of the cell, where the density is under 0.001 electrons per bohr³.", "The remaining notes are on the crystal's structure and ground state.", "Its volume ends 5% smaller than in the measured structure from which it began. The calculation leaves out thermal and zero-point expansion.", "In our tests on crystals of molecules, so narrow a gap in r²SCAN+rVV10 was typically 25 to 40% narrower than HSE06's, which may itself be too narrow."]}, "run_times": {"this_property": ["Our DFT code, r²SCAN+rVV10 single point with Bader charges (59 atoms, 72 k-points): 29 s on 16 vCPUs (AMD EPYC)."]}}